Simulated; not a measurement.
{"formula": "Y2CoIrAl", "space_group": "Imm2", "property": "magnetocrystalline anisotropy and orbital moments", "method": {"name": "r²SCAN with spin–orbit coupling, in the projected form, by second variation, summed by tetrahedra", "program": "dft", "known_error": "On 20 ferromagnetic metals in our tests, given their measured structures and orders, it had the measured easy direction for 16 and the anisotropy constant within a factor of two for 10, but another order can reverse its sign. r²SCAN has no unique form for spins that can tilt. On 60 random magnets with small cells, in the DFT code but with smearing, older PAW data and coarser k-meshes, the spin–orbit part in its multicollinear form, which we trust less, differed from the projected form's by a median of 21%, and had the other sign for 6. In the projected form, second variation came within 10% of self-consistent runs for 56 of the 58 of those that had both."}, "notes": ["With so heavy an element, second variation can be a third off a self-consistent result.", "The anisotropy is for 0 K, and includes the dipolar energy. We haven't tested the orbital moments against measurements.", "The remaining notes are on the crystal's structure and ground state.", "r²SCAN puts the magnetic metals Cr, Fe and Co too low in energy beside many of their compounds, so one that has been made can seem unstable, most of all where that element is among its competing phases.", "r²SCAN can give a metal moments that are too large, or that the real one lacks, and can choose the wrong order."], "caution": "Some of these results are doubtful; see the notes after them.", "structure": {"cell": {"a": 4.174, "b": 8.5, "c": 5.513}, "sites": [["Y", "4d", 0, 0.2946, 0], ["Co", "2a", 0, 0, 0.2691], ["Ir", "2a", 0, 0, 0.7154], ["Al", "2b", 0, 0.5, 0.5023]], "relaxed_in": "r²SCAN", "starting_structure": "a calculated one from the Open Quantum Materials Database"}, "values": {"anisotropy_constant_MJ_per_m3": 0.16, "anisotropy_energy_meV_per_magnetic_atom": 0.095, "easy_axis": "b", "hard_axis": "a", "direction_is_clear_of_the_k_point_error": false, "spin_magnetisation_T": 0.12, "orbital_moments_μB": {"spins along b": {"Y": -0.001, "Co": 0.099, "Ir": 0.025, "Al": -0.005}, "spins along c": {"Y": -0.002, "Co": 0.071, "Ir": 0.018, "Al": -0.007}}}, "ground_state": {"method": "r²SCAN", "program": "dft", "energy_above_hull_meV_per_atom": 52, "magnetic_order": "ferromagnetic"}, "notes_on_the_results": {"notes": ["Spin–orbit coupling is added to the collinear state by second variation. In r²SCAN the spin moments within atomic spheres are Y −0.06, Co 1.21, Ir 0.11 μB.", "The easiest direction comes out as b. Spins along c cost 0.095 meV per magnetic atom more, and along a, the hardest, 0.747. The barrier between the first two is K = 0.156 MJ/m³, to within about 0.268 from the k-points and how they are summed. K is too near its error, so which direction is easier isn't settled.", "In meV per magnetic atom, the energy along c less that along b is made of +0.177 from spin–orbit coupling in second variation with smearing, −0.080 from removing the smearing and −0.002 from the dipolar fields between the atoms (without a sample's shape). Half the change in each element's spin–orbit energy is Y −0.019, Co +0.048, Ir +0.150, Al +0.008. That splits what two elements cause together equally between them, and would add up to the first part if second order were exact.", "Orbital moments are means over a site's atoms, projected on orthogonalised (Löwdin) atomic orbitals, in second variation, and positive where parallel to the atom's spin.", "The anisotropy field 2|K|/M would be 3.39 T and the hardness 3.83, but no field, magnetic hardness or energy product is given as a value, since K's sign isn't settled.", "The dipolar part is summed over the spin density of the run without spin–orbit coupling. It leaves out each atom's field on itself, taking an atom to be all the points that lie nearest to it. With touching spheres as the atoms, it would be −0.004 meV per magnetic atom, in place of −0.002.", "In its projected form, r²SCAN sees the spin density only along the direction that is being tested, so a tilt of the spins away from that direction has no exchange field.", "The finest k-mesh has 14,580 points. The directions' energies are summed on it by tetrahedra, which have no smearing but converge more slowly with the k-mesh. The density, the spin and orbital moments and the elements' shares have a Gaussian smearing of 0.1 eV. The PAW data and the cutoff, of 627 eV, are the defaults of the DFT code."]}, "run_times": {"this_property": ["r²SCAN single point (5 atoms, 540 k-points, spin-polarised): 56 s on 4 vCPUs (Intel Xeon).", "NumPy and SciPy, dipolar sum over the spin density: 4 s on 4 vCPUs (Intel Xeon).", "r²SCAN single point with force-theorem magnetic anisotropy, continued from the converged state, 2 runs (5 atoms, 540 k-points, spin-polarised): 5.5 min (4,320-point k-mesh for the non-self-consistent bands) and 12 min (14,580-point k-mesh for the non-self-consistent bands) on 4 vCPUs (Intel Xeon).", "Together these used 75 vCPU-minutes."]}}